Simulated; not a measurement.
{"title": "the first reaction of F₂ near the Si–Si back bond of (*Si)SiF₃, on Si(111), with one H on each top Si atom", "sort": "an etchant's first reaction at a bond", "process": "chemical etching, by neutral molecules or atoms in a vacuum, with no ions, light or solvent", "equation": "the surface + F₂(g) → F (on a further H67) + F (on a further Si50), with the surface's Si50–H67 parted, which frees HF", "notation": "A star marks an atom that is bound to the rest of the solid, a dot a dangling bond, and (g) one molecule or atom in the gas.", "surface": "Si(111), with one H on each top Si atom. In place of one H, a further Si atom with F, F and F was bound to the surface.", "molecules": ["F₂, fluorine"], "method": {"slab": "The slab was cut from the bulk crystal, with 3 bilayers and an H-capped back. The lowest bilayer and its H are held. For this record DFT relaxed all but the 27 held atoms of the slab's 75 (Si₅₅H₁₇F₃), in a periodic cell of 11.53 by 11.53 Å at 120° (1.15 nm²) that is 27.5 Å high.", "dft": "Plane-wave PAW DFT, with a cutoff of 570 eV (around which the plane waves fade out), a 2×2 mesh of k-points shifted from Γ by 0.5 and 0.5 of a step, Gaussian smearing of 0.01 eV and a dipole correction. Each gas is one molecule in a box, at the same cutoff. Structures were converged on r²SCAN+rVV10's own forces, to 0.03 eV/Å unless a doubt says otherwise, by our optimiser, in which a learned potential only chooses the next point. Each energy is then a single point with a search for lower electronic states, magnetic ones included. The values in HSE06-D3(BJ), rev-vdW-DF2 and RPBE are such single points on r²SCAN+rVV10's structures, and not those methods' own minima or saddles. RPBE has no dispersion term, so can put a state that dispersion binds, as it does a large adsorbed molecule, far too high.", "search": "Paths were searched with the potential PET-MAD (PET-MAD-S 1.6, learned from r²SCAN without spin), with D3(BJ) added. From 3 choices of reacting atoms it relaxed 112 poses with the bonds half made, tried to climb from 22 of them to saddles, and drove the bonds from 10 other starts, and found 13 paths, repeats included. The choices were of these sorts: end on; side on. One of the lowest paths was then tried in DFT. A lower path, or another reaction altogether, may exist. Any barrier between the gas and the path's start wasn't searched for in DFT. Beside those counts, a second search from 40 new starts, with another learned potential, offered DFT no further path. Paths that begin after some other reaction were refused.", "zero_point_terms": "They are harmonic, from the vibrations of 12 atoms at and around the reacting bonds, with all the others held."}, "known_errors": ["Where 17 saddles from the same search were set against experiments, mostly for small molecules on silicon and metals, r²SCAN+rVV10's energy from the gas was off by 0.38 eV on average (70% of their mean size), and too low in 16. Against seven measured activation energies of eliminations from silanes, halodisilanes and germanes in the gas, r²SCAN+rVV10 with zero-point terms was off by 0.18 eV on average (8%), and missed our mark on the changes between like reactions (0.28 eV off, or about 100% of their mean size). On those molecules ωB97M-V (7%) and CCSD(T) (5%) met our marks. The highest step of one atom's removal didn't predict the measured activation energies of eight whole etches of Si and SiO₂, and missed our mark. Three of those, all by halogens or their atoms, had a stage for which no path to a stable product was found, and the other five were off by 0.8 eV on average (about 80%).", "In a random 44 steps with a whole barrier, a harder search from another seed moved that by a mean 0.04 eV (3%), and lowered no highest saddle by over 0.05 eV, but in two it found only a barrier 0.3 or 0.5 eV (5 or 48%) higher. Of eight with a partial or stray path, it lowered one by 1.05 eV (75% of those barriers' mean). Of 11 with no barrier, it gave a saddle in one. ", "Energies are electronic ones, extrapolated to no smearing, with no zero-point, thermal or entropy terms and no spin–orbit coupling. They hold for this slab and coverage, and the slab's size wasn't varied for this case.", "Only this bond was searched, so the etchant may react more easily at another. "], "doubts": ["Some of these results are doubtful; see the notes after them."], "reacting_bonds": {"mechanism_searched": "A search for the cleavage of just this bond found no path from the whole etchant and surface. So this one asked only for one F–F bond's parting beside it, and the equation tells what followed.", "how_the_search_began": "side on", "bonds_to_break": ["F76–F77"], "pairs_that_the_search_drew_together": ["Si72–F76", "Si46–F77"], "bonds_free_to_break_or_stay": ["Si72–Si46"]}, "outcome": "No barrier was found along this path. DFT followed it downhill to the reacted state. It starts 0.08 eV below the reactants apart, with the gas's nearest atom 2.6 Å from one of the surface's.", "values": [{"quantity": "barrier from the path's start to its end", "definition": "No saddle was found, in r²SCAN+rVV10. The other methods didn't test that.", "eV": {"r²SCAN+rVV10": 0.0}}, {"quantity": "reaction energy", "definition": "The energy of the path's end less that of the reactants apart. It's negative where the step releases energy. The product is the minimum in which this path ends, and may not be the lowest.", "eV": {"r²SCAN+rVV10": -6.93, "HSE06-D3(BJ)": -6.88, "rev-vdW-DF2": -6.63, "RPBE": -6.26}, "agreement": "The slab's 3 methods with dispersion agree on the sign, and span 0.30 eV, or 4% of r²SCAN+rVV10's value. RPBE, without dispersion, has the same sign as r²SCAN+rVV10.", "zero_point_term_to_add_eV": {"r²SCAN+rVV10": 0.11}}], "states": {"about": "All of these are r²SCAN+rVV10's, unless a key names another method. An atom's number is its place in the cell, and a bonded neighbour is any atom within about 1.3 times the sum of the covalent radii, which at a saddle can be a mere contact. Energies count from the surface before the step, with any arriving gas far away. Stiff vibrations are the harmonic ones above 1300 cm⁻¹, of the atoms around the reacting bonds alone. Bader's charges are left out where their basins were doubtful, and on a slab with covalent bonds between like atoms, where their signs can mislead. Löwdin's are on another scale, and are too positive by the electrons that their orbitals miss, as their mean shows. A slab's gap and edges are those of the whole thin slab at its k-points, surface states and underside included, so they aren't the material's own. Those points omit Γ, so they can overstate even the slab's gap, and serve only to compare states. Where a molecule has no bound empty level, its LUMO is a state of its box. The dipole is the whole cell's, and is positive where its positive end is on top.", "in_order": [{"state": "the surface before the step", "is": "a minimum", "lengths_Å": {"Si72–Si46": 2.32}, "stiff_vibrations_per_cm": [2162], "bonded_neighbours_Å": {"Si46": "Si72 2.32, Si37 2.35, Si45 2.35, Si43 2.35", "Si72": "F75 1.58, F73 1.58, F74 1.58, Si46 2.32"}, "loewdin_charges_e": {"Si46": -0.08, "Si72": 1.71, "mean of all atoms": 0.04}, "gap_eV": {"r²SCAN+rVV10": 1.42, "HSE06-D3(BJ)": 1.85}, "band_edges_from_the_vacuum_eV": {"r²SCAN+rVV10": {"highest_filled": -5.47, "lowest_empty": -4.05}, "HSE06-D3(BJ)": {"highest_filled": -5.73, "lowest_empty": -3.88}}, "dipole_e_Å": -0.27}, {"state": "the arriving gas", "is": "a molecule of F₂", "lengths_Å": {"F76–F77": 1.4}, "bonded_neighbours_Å": {"F76": "F77 1.40", "F77": "F76 1.40"}, "loewdin_charges_e": {"F76": 0.02, "F77": 0.02, "mean of all atoms": 0.02}, "homo_lumo_gap_eV": {"r²SCAN+rVV10": 4.73, "HSE06-D3(BJ)": 7.19}}, {"state": "the path's start", "is": "no minimum, but the point from which DFT's free relaxation began, as the potential's search placed it", "energy_eV": -0.08, "lengths_Å": {"F76–F77": 1.4, "Si72–F76": 6.16, "Si46–F77": 6.09, "Si72–Si46": 2.32}}, {"state": "the path's end", "is": "a minimum", "energy_eV": -6.93, "lengths_Å": {"F76–F77": 2.68, "Si72–F76": 3.88, "Si46–F77": 5.38, "Si72–Si46": 2.32}, "stiff_vibrations_per_cm": [3902], "bonded_neighbours_Å": {"Si46": "Si72 2.32, Si43 2.35, Si37 2.35, Si45 2.35", "Si72": "F73 1.58, F75 1.58, F74 1.58, Si46 2.32", "F76": "Si50 1.64", "F77": "H67 0.93"}, "loewdin_charges_e": {"Si46": -0.08, "Si72": 1.71, "F76": -0.47, "F77": -0.47, "mean of all atoms": 0.04}, "gap_eV": {"r²SCAN+rVV10": 1.41, "HSE06-D3(BJ)": 1.84}, "dipole_e_Å": -0.49, "other_bonds_since_the_reactants": "Si50–F76 and H67–F77 formed, and Si50–H67 parted"}]}, "structures": {"about": "Positions in Å of the reacting groups and the atoms that hold them, with the vacuum along +z. The minima and saddles are r²SCAN+rVV10's. The slab is periodic in its plane, so two bonded atoms may be printed a cell apart.", "the path's start": "Si37 5.79 5.56 13.77; Si43 1.91 5.56 13.76; Si45 3.85 2.20 13.76; Si46 3.85 4.44 14.48; Si50 5.78 7.77 14.54; H67 5.79 7.76 16.04; Si72 3.84 4.44 16.80; F73 5.09 3.67 17.41; F74 3.88 5.90 17.40; F75 2.55 3.74 17.38; F76 8.48 7.82 19.04; F77 7.52 7.78 18.02", "the path's end": "Si37 5.78 5.54 13.75; Si43 1.91 5.56 13.76; Si45 3.85 2.20 13.77; Si46 3.84 4.44 14.48; Si50 5.78 7.76 14.49; H67 4.51 8.31 17.23; Si72 3.85 4.44 16.80; F73 5.12 3.70 17.38; F74 3.86 5.91 17.40; F75 2.58 3.71 17.39; F76 5.82 7.72 16.12; F77 3.84 8.91 17.47"}, "notes_on_the_results": {"doubts": ["By the path's end, Si50–H67 parted too. The search didn't ask for that, and the energies include it."]}, "run_times": ["relaxations with the learned potential PET-MAD and D3(BJ) (75 atoms): 60 s on 8 vCPUs (AMD EPYC).", "r²SCAN+rVV10 relaxation, with the learned potential PET-MAD choosing the steps, 9 runs (72 to 77 atoms): 26 to 135 s each on 16 vCPUs (AMD EPYC, Intel Xeon).", "r²SCAN+rVV10 single point, with a search for lower electronic states, 11 runs (72 to 77 atoms): 44 to 318 s each on 16 vCPUs (AMD EPYC, Intel Xeon, Intel Xeon 6975P-C).", "search for the step's paths with the learned potential PET-MAD and D3(BJ), 2 runs (77 atoms): 711 to 3,562 s each on 16 vCPUs (AMD EPYC).", "starts for a second search with the learned potential PET-MAD and D3(BJ), 2 runs (77 atoms): 147 to 184 s each on 8 vCPUs (AMD EPYC, Intel Xeon).", "searches for saddles and their ends with a learned potential, and not DFT, 2 runs (77 atoms): 102 to 233 s each on one shared H100.", "search for the lowest product with the learned potential PET-MAD and D3(BJ) (77 atoms): 122 s on 16 vCPUs (AMD EPYC).", "r²SCAN+rVV10 relaxation of a molecule in the DFT code, with the learned potential PET-MAD choosing the steps, 3 runs (2 to 5 atoms): 16 to 26 s each on 8 vCPUs (AMD EPYC, Intel Xeon).", "r²SCAN+rVV10 single point of a molecule in the DFT code, with a search for lower electronic states, 3 runs (2 to 5 atoms): 18 to 21 s each on 8 vCPUs (AMD EPYC).", "first guesses at the step's saddles with the learned potential PET-MAD and D3(BJ) (77 atoms): 345 s on 16 vCPUs (AMD EPYC).", "relaxations with a learned potential, and not DFT (72 atoms): 11 s on one shared H100.", "checks of the proposed structures with the learned potential PET-MAD and D3(BJ) (77 atoms): 33 s on 8 vCPUs (AMD EPYC).", "rev-vdW-DF2 single point of a molecule in the DFT code, with a search for lower electronic states, 2 runs (2 to 5 atoms): 8 to 17 s each on 8 vCPUs (AMD EPYC).", "RPBE single point of a molecule in the DFT code, with a search for lower electronic states, 2 runs (2 to 5 atoms): 5 to 10 s each on 8 vCPUs (AMD EPYC).", "HSE06-D3(BJ) single point of a molecule in the DFT code, with a search for lower electronic states, 2 runs (2 to 5 atoms): 14 to 16 s each on 8 vCPUs (AMD EPYC).", "ωB97M-V single point of a molecule in the DFT code, with a search for lower electronic states, 2 runs (2 to 5 atoms): 33 to 40 s each on 8 vCPUs (AMD EPYC).", "rev-vdW-DF2 single point, with a search for lower electronic states, 3 runs (72 to 75 atoms): 37 to 53 s each on 16 vCPUs (AMD EPYC, Intel Xeon).", "RPBE single point, with a search for lower electronic states, 3 runs (72 to 75 atoms): 24 to 41 s each on 16 vCPUs (AMD EPYC).", "HSE06-D3(BJ) single point, with a search for lower electronic states, 2 runs (72 to 75 atoms): 13 s each on one H200.", "ωB97M-V single point, with a search for lower electronic states, 2 runs (72 to 75 atoms): 38 to 45 s each on one H200.", "r²SCAN+rVV10 force constants by finite differences in the DFT code, 5 runs (72 to 77 atoms): 264 to 1,312 s each on 16 vCPUs (AMD EPYC, AMD EPYC 9755, Intel Xeon 6975P-C).", "r²SCAN+rVV10 force constants by finite differences in the DFT code, 2 runs (2 to 5 atoms): 20 to 86 s each on 8 vCPUs (AMD EPYC).", "r²SCAN+rVV10 search for saddles and their ends in the DFT code, with the learned potential PET-MAD choosing the steps (77 atoms): 456 s on 16 vCPUs (Intel Xeon).", "HSE06-D3(BJ) single point, with a search for lower electronic states (75 atoms): 17 s on one H100.", "rev-vdW-DF2 single points on 2 structures in the DFT code, with a search for lower electronic states (77 atoms): 268 s on 16 vCPUs (Intel Xeon).", "RPBE single points on 2 structures in the DFT code, with a search for lower electronic states (77 atoms): 213 s on 16 vCPUs (AMD EPYC 9755).", "HSE06-D3(BJ) single points on 2 structures in the DFT code, with a search for lower electronic states (77 atoms): 1,375 s on 16 vCPUs (Intel Xeon).", "search for open lines to the bond with the learned potential PET-MAD and D3(BJ) (77 atoms): 683 s on 16 vCPUs (AMD EPYC).", "r²SCAN+rVV10 search for a direct attack in the DFT code, with the learned potential PET-MAD choosing the steps, 2 runs (77 atoms): 370 to 622 s each on 16 vCPUs (AMD EPYC, Intel Xeon)."]}